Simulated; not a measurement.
{"formula": "Ba2LaNbO6", "space_group": "C2/m", "property": "electronic permittivity and Born charges", "method": {"name": "HSE06 perturbation theory, with the ions held, on the structure from r²SCAN", "program": "dft", "known_error": "In our tests of HSE06 on 19 crystals without moments, the electronic permittivity was typically 2% from the measured one, and at worst 35% too low."}, "notes": ["The indices and the reflectance, at normal incidence, hold well below the gap and above the vibrations, and the polarisability is by Clausius and Mossotti's relation. A single permittivity is a mean over directions, and the single index and the reflectance follow from the mean electronic permittivity. The principal indices are listed lowest first, and the birefringence is their spread.", "Tensors have x along a and y in the plane of a and b, and a Born tensor is that of the atom at its site's listed position, with a row for each direction of the field. An element's sites are numbered in the structure's order.", "The structure's stability wasn't tested in HSE06.", "The remaining notes are on the crystal's structure and ground state.", "In a wide-gap oxide of Ti, V, Nb, Ta, Mo or W, the gap in r²SCAN is typically 0 to 15% below the measured edge of absorption, by our tests."], "values": {"electronic_permittivity": 4.23, "refractive_index": 2.06, "principal_refractive_indices": [2.05, 2.052, 2.067], "birefringence": 0.016, "reflectance_below_the_gap": 0.119, "electronic_polarisability_Å3_per_formula_unit": 20.0, "electronic_permittivity_tensor": [[4.22, 0, -0.02], [0, 4.2, 0], [-0.02, 0, 4.26]], "born_charges_e": [{"site": "Ba", "mean": 2.69, "tensor": [[2.65, 0, -0.07], [0, 2.67, 0], [-0.15, 0, 2.75]]}, {"site": "La", "mean": 4.81, "tensor": [[4.74, 0, -0.38], [0, 4.66, 0], [0.34, 0, 5.02]]}, {"site": "Nb", "mean": 6.97, "tensor": [[7.09, 0, 0.14], [0, 6.92, 0], [-0.07, 0, 6.89]]}, {"site": "O1", "mean": -2.86, "tensor": [[-3.51, 0, -1.34], [0, -1.77, 0], [-1.4, 0, -3.31]]}, {"site": "O2", "mean": -2.86, "tensor": [[-2.53, 0.97, 0.76], [0.96, -3.35, -1.09], [0.7, -1.04, -2.7]]}]}, "structure": {"cell": {"a": 10.529, "b": 6.092, "c": 6.171, "beta": 125.13}, "sites": [["Ba", "4i", 0.2478, 0, 0.7407], ["La", "2a", 0, 0, 0], ["Nb", "2d", 0, 0.5, 0.5], ["O", "4i", 0.2738, 0, 0.2012], ["O", "8j", 0.0402, 0.2687, 0.3152]], "relaxed_in": "r²SCAN", "starting_structure": "a measured one from the Crystallography Open Database"}, "ground_state": {"method": "r²SCAN", "program": "dft", "energy_above_hull_meV_per_atom": 0, "magnetic_order": "none"}, "run_times": {"this_property": ["HSE06 single point (10 atoms, 16 k-points): 7 s on 16 vCPUs (AMD EPYC).", "HSE06 DFPT permittivity and Born charges with their ground state, 2 runs (10 atoms): 3.3 min (16 k-points) and 16 min (4×4×4 k-mesh, 4×4×4 k-mesh for the field's response in a reduced basis, 2×2×2 k-mesh for the exact exchange in that response) on 16 vCPUs (AMD EPYC).", "Together these used 5.1 vCPU-hours."]}}